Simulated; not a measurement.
{"formula": "LaAl2", "space_group": "Fd-3m", "property": "the elastic constants, and the bulk, shear and Young's moduli", "method": {"name": "small strains, starting from the crystal as relaxed in PBEsol", "program": "our DFT code", "run_in": "PBEsol", "as_run": ["Our DFT code strained the relaxed crystal, in PBEsol."], "in_general": "The cell is strained slightly along each independent direction, its atoms are relaxed, and the elastic constants are read from the stresses, in the ground state's own method and magnetic order. The moduli are Hill's means for a dense polycrystal at 0 K. They say how a perfect crystal gives at first, and nothing of when it yields or breaks. Our DFT code, VASP or ABINIT gives the forces and stresses, and our own scripts fit the constants to them. Outside our DFT code they also relax the atoms, and they correct VASP's stress for its cutoff."}, "notes": ["Our DFT code strained the relaxed crystal, in PBEsol."], "structure": {"origin_choice": 2, "cell": {"a": 8.06}, "sites": [["La", "8a", 0.125, 0.125, 0.125], ["Al", "16d", 0.5, 0.5, 0.5]], "relaxed_in": "PBEsol", "starting_structure": "a calculated one from the Materials Project"}, "values": {"bulk_modulus_in_GPa": 71, "shear_modulus_in_GPa": 48, "Young's_modulus_in_GPa": 117}, "notes_on_the_results": {"notes": ["Elastic constants in GPa (atoms relaxed under strains of about 2%): C₁₁ = 147, C₁₂ = 33.9, C₄₄ = 42.5.", "A polycrystal, by Hill's mean: bulk modulus 71.5 GPa, shear modulus 47.6 GPa, Young's modulus 117 GPa, Poisson's ratio 0.23."]}, "run_times": {"this_calculation": ["Our DFT code, PBEsol relaxation in a fixed cell for the elastic constants, 2 runs (6 atoms, 12×12×12 k-mesh, 3 steps): 10 to 18 s each on 16 vCPUs."]}}